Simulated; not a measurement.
{"formula": "Ir", "space_group": "Fm-3m", "property": "sound speeds, the Debye temperature, and rough estimates of the thermal conductivity", "method": {"name": "Christoffel's equation for sound, starting from the crystal as relaxed in rVV10", "program": "VASP 6.6.1", "run_in": "rVV10", "by_quantity": ["Debye temperature, longitudinal speed of sound, transverse speed of sound: rVV10, from the elastic constants"], "in_general": "The elastic constants, from strained cells in the ground state's own method, give the speeds and the Debye temperature. Cahill's model gives the conductivity of a glass, and Slack's formula a rough one for the crystal, with no scattering calculated and the anharmonicity guessed from Poisson's ratio. In our test on 51 measured crystals, with r²SCAN's elastic constants, Slack's was typically off by a factor of 2.6, either way. The ground state's own program gives the stresses. Our own scripts fit the elastic constants to them, and apply the published formulas."}, "structure": {"cell": {"a": 3.914}, "sites": [["Ir", "4a", 0, 0, 0]], "relaxed_in": "rVV10", "starting_structure": "a measured one from the Crystallography Open Database"}, "values": {"longitudinal_sound_speed_of_a_polycrystal_in_km/s": 5.28, "shear_sound_speed_of_a_polycrystal_in_km/s": 3.1, "Debye_mean_of_the_sound_speeds_in_km/s": 3.42, "highest_sound_speed_in_any_direction_in_km/s": 5.47, "lowest_sound_speed_in_any_direction_in_km/s": 2.76, "acoustic_impedance_of_a_polycrystal_in_MRayl": 112.4, "Debye_temperature_from_the_elastic_constants_in_K": 413, "least_lattice_thermal_conductivity_at_300_K_by_Cahill's_model_in_W/(m_K)": 0.94, "lattice_thermal_conductivity_at_300_K_by_Slack's_formula_in_W/(m_K)": null}, "notes_on_the_results": {"notes": ["Sound, from the elastic constants by VASP's rVV10: in a polycrystal 5.28 km/s lengthwise and 3.10 in shear, from a bulk modulus of 321 GPa, a shear modulus of 204 GPa and a density of 21.29 g/cm³. Its acoustic impedance is 112.4 MRayl.", "The three waves' speeds in km/s are 5.03, 3.34 and 3.34 along a. Over all directions they range from 2.76 to 5.47.", "Debye temperature: 413 K, from a mean speed of 3.42 km/s, which is over the single crystal's directions and weights the slowest waves most.", "Cahill's model gives 0.94 W/(m K) at 300 K for the conductivity that its lattice would have as a glass, which is roughly the least that it could have.", "In rVV10 it is a metal, whose electrons carry and scatter heat, so Slack's estimate is left out."]}, "run_times": {"this_calculation": ["The learned potential PET-OMat, finite-difference Hessian to precondition DFT's relaxation, 2 runs (1 atom): 1 s each on 4 vCPUs (AMD EPYC).", "VASP, rVV10 relaxation in a fixed cell for the elastic constants, 2 runs (1 atom, 29×29×29 k-mesh, 1 step): 82 to 85 s each on 16 vCPUs.", "Together these used 45 vCPU-minutes."]}}